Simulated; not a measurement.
{"formula": "La2YMgTe5", "space_group": "Cmc2_1", "property": "plasma frequency and Fermi velocity", "method": {"name": "r²SCAN+rVV10", "program": "The DFT code and BoltzTraP2 26.3.1", "known_error": "In our tests on 28 metals, its plasma frequencies missed the measured ones by 13% in the median and were mostly too high, most of all in the magnets Fe and FeSn, at 1.7 and 2.6 times the measured."}, "notes": ["BoltzTraP2 interpolated the bands from 504 irreducible k-points. The sums over the Fermi surface are at 300 K, without spin–orbit coupling. The plasma frequency is Drude's, unscreened. All electrons are taken to have one mean free path λ, which isn't calculated. Correlations that make electrons heavier are left out."], "structure": {"cell": {"a": 4.404, "b": 19.025, "c": 13.557}, "sites": [["La", "4a", 0, 0.1129, 0], ["La", "4a", 0, 0.1322, 0.375], ["Y", "4a", 0, 0.2027, 0.6697], ["Mg", "4a", 0, 0.4472, 0.2331], ["Te", "4a", 0, 0.047, 0.6184], ["Te", "4a", 0, 0.2861, 0.0133], ["Te", "4a", 0, 0.3116, 0.3306], ["Te", "4a", 0, 0.3622, 0.6829], ["Te", "4a", 0, 0.4945, 0.9124]], "relaxed_in": "r²SCAN+rVV10", "starting_structure": "a calculated one from the Alexandria database"}, "values": {"plasma_frequency_eV": 1.94, "rms_fermi_velocity_1e5_m_per_s": 4.04, "resistivity_times_mean_free_path_1e-16_ohm_m2": 56.3, "lowest_plasma_frequency_eV": 0.62, "highest_plasma_frequency_eV": 2.48, "resistivity_times_mean_free_path_along_best_axis_1e-16_ohm_m2": 34.5, "resistivity_times_mean_free_path_along_worst_axis_1e-16_ohm_m2": 465}, "ground_state": {"method": "r²SCAN+rVV10", "program": "dft", "energy_above_hull_meV_per_atom": 38, "magnetic_order": "none"}, "notes_on_the_results": {"notes": ["The plasma frequency is 2.48 eV along a, 2.19 along c and 0.62 along b, with a root mean square of 1.94. On their own k-mesh, these sums have 0.28 states per eV and atom at the Fermi level.", "The resistivity times λ is 34.5 × 10⁻¹⁶ Ω m² along a, 45.2 along c and 465 along b, with a harmonic mean of 56.3."]}, "run_times": {"this_property": ["r²SCAN+rVV10 single point with band energies, 7 runs (18 atoms, 80 k-points): from 28 s (bands at 34 k-points) to 5.6 min (bands at 320 k-points) on 16 vCPUs, summing to 18 min.", "BoltzTraP2, band interpolation and Boltzmann transport, 4 runs (18 atoms, 7 bands): from 2 s (34 irreducible k-points) to 4 s (504 irreducible k-points) on 4 vCPUs (AMD EPYC), summing to 11 s.", "Together these used 4.8 vCPU-hours."]}}